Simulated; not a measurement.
{"formula": "Mg4Bi", "space_group": "I4/m", "property": "optical response and colour of a metal", "method": {"name": "r²SCAN", "program": "dft", "known_error": "In our tests on 21 metals, its reflectance near 633 nm missed the measured one by 4 percentage points in the median, but by 19 to 28 in copper, TiN and AuAl₂, and in an earlier test by 38 in VN."}, "notes": ["The spectrum is that of independent particles, without local fields or spin–orbit coupling. The free electrons' damping isn't calculated, but taken as 0.1 eV. The transitions between bands are smeared by 0.1 eV, and their lifetimes, which would smooth peaks and dips, are left out.", "A reflectance is a flat surface's at normal incidence, and the colour is that of its mirror reflection in daylight. They and ε are means over polarisations. The film is free-standing and has that mean ε, and the sunlight is AM1.5G. The sphere is far smaller than the wavelength, and a value for a range is a mean over photon energy.", "The lowest plasmon is taken as the first energy at which ε₁ rises through zero with an ε₂ under 2, or under 5 if that zero is sharp. The strongest peak of energy loss can lie far higher. Over 8 eV ε₁ often grazes zero, so the plasmon can be many eV wide, and another zero could have counted. Its energy hasn't been tested against measurement."], "values": {"unscreened_plasma_energy_of_free_electrons_eV": 6.14, "polarisation_of_plasmon_and_onset": "none, as they are those of the mean ε", "lowest_plasmon_eV": 11.73, "interband_onset_eV": null, "reflectance_percent": {"450 nm": 76, "550 nm": 78, "633 nm": 76, "650 nm": 76}, "permittivity_at_633_nm": {"ε1": -22, "ε2": 25}, "interband_ε2": {"0.5 eV": 70, "0.75 eV": 71, "1 eV": 52, "1.25 eV": 55, "1.5 eV": 43, "2 eV": 24, "3 eV": 9.0, "5 eV": 2.0}, "plasmonic_quality_−ε1/ε2_at_633_nm": 0.89, "colour_CIELAB": {"L*": 90, "a*": -1, "b*": 1, "C*": 1}, "sunlight_absorbed_by_an_opaque_piece_percent": 23, "daylight_through_a_10_nm_film_percent": 16, "width_of_hyperbolic_range_eV": 0.0, "absorption_of_a_small_sphere_in_water_um2_per_um3": {"400 to 700 nm": 9.3, "700 to 1350 nm": 2.5}, "mean_interband_ε2_from_800_to_2500_nm": 59}, "structure": {"cell": {"a": 7.363, "c": 4.417}, "sites": [["Mg", "8h", 0.1939, 0.399, 0], ["Bi", "2a", 0, 0, 0]], "relaxed_in": "r²SCAN", "starting_structure": "a calculated one from the Alexandria database"}, "ground_state": {"method": "r²SCAN", "program": "dft", "energy_above_hull_meV_per_atom": 104, "magnetic_order": "none"}, "notes_on_the_results": {"notes": ["With the transitions between bands, the lowest plasmon lies at 11.73 eV, where the mean ε₁ rises through zero and ε₂, with the free electrons' part, is 0.19.", "The mean ε₂ of the transitions between bands is already over 1 at 0.3 eV, the lowest energy that is looked at, so no onset is given. A clear window, in which it stays under 1 just above the plasmon, is looked for only where the plasmon lies under 5 eV.", "At 633 nm, depending on the polarisation, it reflects 78% across c and 71% along c, a contrast of 8 points by the unrounded values.", "The absorption of a small sphere of it in water has no strong, clear peak between 0.5 and 5 eV, but rises to 141 μm² per μm³ by 5 eV. The sphere's plasmon needs ε₁ near −3.5 and a small ε₂."]}, "run_times": {"this_property": ["r²SCAN single point with independent-particle optics (5 atoms, 500 k-points, 250-point k-mesh for the optics, 64 bands, k·p interpolation between the k-points): 46 s on 4 vCPUs (AMD EPYC)."]}}